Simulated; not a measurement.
{"formula": "SrPdAuSi2", "space_group": "I-4m2", "property": "Bader charges", "method": {"name": "r²SCAN, with Bader's analysis of the density", "program": "our DFT code", "known_error": "In our tests on over 100 crystals, our DFT code's and VASP's mean charges of an element differed by 0.01 e in the median, and by about 0.3 e at most, in perchlorates, where our DFT code's match a calculation with all the electrons."}, "notes": ["A Bader charge is not an oxidation state: in a salt it's usually smaller, and in an alloy it also counts how the atoms share the space.", "Our own script averages the atoms' charges, and gives any maximum of the density on a bond between two like atoms of a non-metal or metalloid to those atoms.", "Electrons between the atoms, as in an electride, count as an atom's unless the density has a maximum there.", "The values leave out spin–orbit coupling."], "structure": {"cell": {"a": 4.371, "c": 9.999}, "sites": [["Sr", "2a", 0, 0, 0], ["Pd", "2c", 0, 0.5, 0.25], ["Au", "2d", 0, 0.5, 0.75], ["Si", "4e", 0, 0, 0.3787]], "relaxed_in": "r²SCAN", "starting_structure": "a calculated one, made by putting other elements into a structure from the Materials Project or the Crystallography Open Database and relaxing it with the learned potential PET-OMat"}, "values": {"mean_charges_e": {"Sr": 1.4, "Pd": -0.64, "Au": -0.96, "Si": 0.1}, "mean_basin_volumes_Å3": {"Sr": 17.3, "Pd": 20.3, "Au": 23.3, "Si": 17.3}}, "ground_state": {"method": "r²SCAN", "program": "our DFT code", "energy_above_hull_meV_per_atom": 19, "magnetic_order": "none"}, "run_times": {"this_property": ["Our DFT code, r²SCAN single point with Bader charges (5 atoms, 972 k-points): 16 s on 4 vCPUs (AMD EPYC)."]}}